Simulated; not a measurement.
{"formula": "Rb2Zn3F8", "space_group": "C2/m", "property": "effective masses", "method": {"name": "r²SCAN without spin–orbit coupling or phonons, as the bare bands' conductivity masses, averaged over each edge's carriers at 300 K", "program": "The DFT code and BoltzTraP2 26.3.1", "known_error": "We have no test on bands as narrow as its holes', whose masses depend strongly on the functional, and whose real carriers often hop as small polarons, while in our tests the electrons' masses of 12 semiconductors were 8% off HSE06's."}, "notes": ["A carrier's mass is the harmonic mean over directions.", "The distance to the next band is the least at one k-point, among the states within 0.1 eV of the edge.", "Values are capped at 50 mₑ. A heavier mass is only rough, and the interpolation's noise can make it far too light.", "Coordinates of k are in the reciprocal axes of the conventional cell.", "The remaining notes are on the crystal's structure and ground state.", "The gap of a halide in r²SCAN is typically 25 to 35% too narrow, by our tests."], "structure": {"cell": {"a": 13.019, "b": 6.348, "c": 5.39, "beta": 108.61}, "sites": [["Rb", "4i", 0.2744, 0, 0.8271], ["Zn", "2a", 0, 0, 0], ["Zn", "4h", 0, 0.2591, 0.5], ["F", "4i", 0.0869, 0, 0.399], ["F", "4i", 0.4017, 0, 0.5201], ["F", "8j", 0.0852, 0.2168, 0.8765]], "relaxed_in": "r²SCAN", "starting_structure": "a calculated one from the Alexandria database"}, "values": {"electron_mass_mₑ": 0.54, "electron_masses_by_direction_mₑ": {"along b": 0.51, "along c": 0.52, "normal to the bc plane": 0.61}, "electron_density_of_states_mass_mₑ": 0.54, "effective_density_of_conduction_states_at_300_K_per_cm3": 1e+19, "conduction_bottom_at": "Γ", "distance_to_the_next_conduction_band_eV": 3.35, "hole_mass_mₑ": 7.3, "hole_masses_by_direction_mₑ": {"along c": 3.6, "along b": 7.7, "normal to the bc plane": "over 50"}, "hole_density_of_states_mass_mₑ": 8.9, "effective_density_of_valence_states_at_300_K_per_cm3": 6.7e+20, "valence_top_at": "zone-boundary point k = (0, 0, 0.5)", "distance_to_the_next_valence_band_eV": 0.26}, "ground_state": {"method": "r²SCAN", "program": "dft", "energy_above_hull_meV_per_atom": 49, "magnetic_order": "none"}, "notes_on_the_results": {"notes": ["Holes, whose edge lies at the zone-boundary point k = (0, 0, 0.5): 3.60 mₑ along c, 7.69 along b and 550 normal to the bc plane, with a harmonic mean of 7.33. Their density-of-states mass, with all bands and valleys, is 8.93 mₑ. At the edge's own wavevector, the next band lies 0.48 eV lower. Among the states within 0.1 eV of the edge, that vertical distance falls to about 0.26 eV."]}, "run_times": {"this_property": ["r²SCAN single point with band energies, 5 runs (13 atoms, 48 k-points): from 4 s (bands at 78 k-points) to 28 s (bands at 320 k-points) on 16 vCPUs, summing to 71 s.", "BoltzTraP2, band interpolation and Boltzmann transport (13 atoms, 5 bands, 411 irreducible k-points): 5 s on 4 vCPUs (AMD EPYC).", "Together these used 19 vCPU-minutes."]}}